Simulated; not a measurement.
{"formula": "Sc2RhAl", "space_group": "P4/mmm", "property": "relaxed structure and formation energy", "method": {"name": "r²SCAN", "program": "dft", "known_error": "On alloys and other crystals with few anions or none in our tests, it missed measured formation enthalpies by 0.05 eV per atom and volumes by 1.5% on average. Its competing phases and elements may have used any of our builds. Put on one zero, their energies agreed within 0.13 meV per atom in nine of ten, but about one magnetic run in fifty ended in another state."}, "notes": ["A learned potential took the relaxation's first steps, and DFT finished it. No distortion of lower symmetry was looked for, except any that an order of spins or orbitals brings, so the crystal may be unstable against one.", "The hull is built from a list of measured and predicted phases of these elements, in the same method. Most of those were relaxed by a learned potential and then loosely by DFT, which in a few left the potential's cell as it was.", "In our tests the cohesive energies of 22 transition metals missed by 0.4 eV per atom on average, and a compound carries its elements' errors in proportion.", "The states at the Fermi level are averaged over about 0.1 eV.", "The formation energy is relative to hcp Sc (ferromagnetic in r²SCAN, unlike the real metal; the moments lower that metal by about 40 meV per Sc atom), fcc Rh and fcc Al.", "Our list of phases has no other structure of this formula, so none was compared."], "values": {"formation_energy_eV_per_atom": -0.764, "energy_above_hull_meV_per_atom": 30, "cohesive_energy_eV_per_atom": 5.04, "band_gap_eV": 0.0, "states_at_fermi_level_per_eV_per_atom": 0.55, "unenhanced_sommerfeld_coefficient_mJ_per_K2_per_mol_of_atoms": 1.3, "density_g_per_cm3": 5.08, "volume_Å3_per_atom": 17.95, "magnetic_order": "none", "dimensions_of_bonding": 3, "is_polar": false, "nearest_neighbours_Å": {"Sc–Rh": 2.79, "Sc–Al": 2.92}, "neighbours": {"Sc": "4 Rh at 2.79 Å, 4 Al at 2.92 Å and 6 Sc (1 at 3.08, 4 at 3.30 and 1 at 3.52 Å)", "Rh": "8 Sc at 2.79 Å, 4 Rh at 3.30 Å and 2 Al at 3.30 Å", "Al": "8 Sc at 2.92 Å, 4 Al at 3.30 Å and 2 Rh at 3.30 Å"}, "lowest_mixture_of_other_formulas": [{"formula": "Sc4RhAl", "space_group": "F-43m", "share_of_atoms": 0.45, "formation_energy_eV_per_atom": -0.567, "structure_is_from": "Alexandria"}, {"formula": "Sc6Rh5Al7", "space_group": "P6_3/mcm", "share_of_atoms": 0.45, "formation_energy_eV_per_atom": -0.96, "structure_is_by_analogy": true}, {"formula": "ScRh", "space_group": "Pm-3m", "share_of_atoms": 0.1, "formation_energy_eV_per_atom": -1.075, "structure_is_from": "the Materials Project"}], "energy_above_that_mixture_meV_per_atom": 30}, "structure": {"cell": {"a": 3.299, "c": 6.598}, "sites": [["Sc", "2g", 0, 0, 0.2334], ["Rh", "1c", 0.5, 0.5, 0], ["Al", "1d", 0.5, 0.5, 0.5]], "relaxed_in": "r²SCAN", "before_relaxation": {"source": "a calculated one from the Alexandria database", "space_group": "P4/mmm", "cell": {"a": 3.318, "c": 6.608}, "sites": [["Sc", "2g", 0, 0, 0.2328], ["Rh", "1c", 0.5, 0.5, 0], ["Al", "1d", 0.5, 0.5, 0.5]]}}, "notes_on_the_results": {"notes": ["The relaxed crystal is itself among the listed phases, one from Alexandria.", "No lower state came from starting with parallel or opposed spins."]}, "run_times": {"relaxation_and_ground_state": ["The learned potential PET-MAD, first guess at the structure, which DFT may not use (4 atoms): 14 s on 4 vCPUs (AMD EPYC).", "r²SCAN single point, 11 runs: from 5 s (4 atoms, 486 k-points, light settings) to 15 s (8 atoms, 216 k-points, spin-polarised, light settings) on 4 vCPUs (AMD EPYC), summing to 96 s.", "r²SCAN relaxation (4 atoms, 512 k-points, 4 steps): 8 s on 4 vCPUs (AMD EPYC).", "r²SCAN relaxation (4 atoms, 2,744 k-points, 5 steps): 11 s on 16 vCPUs (AMD EPYC).", "r²SCAN single point with band energies (4 atoms, 576 k-points, bands at 269 k-points): 8 s on 4 vCPUs (AMD EPYC).", "Together these used 11 vCPU-minutes."]}}